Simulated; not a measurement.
{"formula": "BaHg", "space_group": "Pm-3m", "property": "surface energy and work function", "of": {"face": "(1 0 0)", "termination": "half a plane of Hg, with Ba at 2.08 Å beneath it as cut"}, "method": {"name": "r²SCAN on a slab", "program": "dft", "known_error": "In our r²SCAN tests, work functions were 0.2 eV too low on average and up to 0.7 (37 faces of 16 crystals), and five elements' mean surface energies within 21% of measurement; compounds' are untested."}, "notes": ["The surface stress is rough: in our test on one face of a metal, it went from 0.8 to 1.9 N/m with the mesh and the thickness.", "The cut leaves half of one plane on each side, and a face that ends in a whole plane can have very different values.", "The cut breaks 23.1 Ba–Hg (3.61 Å) and 5.8 Ba–Ba (4.16 Å) bonds per nm², for the two new faces together.", "The slab is bare and stoichiometric. A learned potential (PET-OMat) chose its cut and starting positions, from which r²SCAN relaxed it. A reconstruction may have been missed, and no other thickness was tried.", "The values leave out spin–orbit coupling."], "values": {"surface_energy_J_per_m2": 0.61, "work_function_eV": 3.25, "tensile_surface_stress_averaged_over_directions_N_per_m": -0.2, "outer_atoms_move_out_from_slab_middle_A": {"Hg": -0.24}}, "structure": {"cell": {"a": 4.165}, "sites": [["Ba", "1a", 0, 0, 0], ["Hg", "1b", 0.5, 0.5, 0.5]], "relaxed_in": "r²SCAN", "starting_structure": "a calculated one from the Materials Project", "slab": {"atoms": 16, "thickness_A": 16.7, "surface_cell": {"a": 4.16, "b": 8.33, "gamma": 90.0}}}, "ground_state": {"method": "r²SCAN", "program": "dft", "energy_above_hull_meV_per_atom": 0, "magnetic_order": "none"}, "notes_on_the_results": {"notes": ["Another cut of this face gives 0.62 J/m², as the mean of its two sides."]}, "run_times": {"this_property": ["The learned potential PET-OMat, first guess at the structure, which DFT may not use (2 atoms): 10 s on 4 vCPUs (Intel Xeon).", "The learned potential PET-OMat, screening and relaxations of candidate slabs, 3 runs (at most 112 atoms): from 13 s (1 face) to 49 s (8 faces) on 16 vCPUs (AMD EPYC), summing to 85 s.", "r²SCAN relaxation in a fixed cell (10 atoms, 63 k-points, cell with vacuum, 4 steps): 32 s on 4 vCPUs (Intel Xeon 6975P-C).", "r²SCAN relaxation in a fixed cell, 4 runs (cell with vacuum): from 19 s (8 atoms, 81 k-points, 3 steps) to 94 s (24 atoms, 28 k-points, 5 steps) on 16 vCPUs, summing to 2.6 min.", "r²SCAN single point, 8 runs: from 17 s (2 atoms, 2,704 k-points) to 98 s (4 atoms, 1,620 k-points) on 4 vCPUs, summing to 6.0 min.", "r²SCAN single point, 2 runs (cell with vacuum): 26 s (16 atoms, 91 k-points) and 62 s (24 atoms, 60 k-points) on 16 vCPUs (Intel Xeon).", "Together these used 1.9 vCPU-hours.", "These runs were for 5 cuts of its faces together."]}}